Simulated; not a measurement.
{"formula": "BaCuBi", "space_group": "P-6m2", "property": "optical response and colour of a metal", "method": {"name": "r²SCAN+rVV10", "program": "dft", "known_error": "In our tests on 21 metals, its reflectance near 633 nm missed the measured one by 4 percentage points in the median, but by 19 to 28 in copper, TiN and AuAl₂, and in an earlier test by 38 in VN."}, "notes": ["The spectrum is that of independent particles, without local fields or spin–orbit coupling. The free electrons' damping isn't calculated, but taken as 0.1 eV. The transitions between bands are smeared by 0.1 eV, and their lifetimes, which would smooth peaks and dips, are left out.", "A reflectance is a flat surface's at normal incidence, and the colour is that of its mirror reflection in daylight. They and ε are means over polarisations. The film is free-standing and has that mean ε, and the sunlight is AM1.5G. The sphere is far smaller than the wavelength, and a value for a range is a mean over photon energy. The dip is the lowest clear local minimum from 390 to 750 nm, and its place is only rough.", "r²SCAN+rVV10 puts the filled d bands of Cu too high, so any transitions from them begin too low, in a true metal by some tenths of an eV."], "caution": "Some of these results are doubtful; see the notes after them.", "values": {"unscreened_plasma_energy_of_free_electrons_eV": null, "polarisation_of_plasmon_and_onset": "none, as they are those of the mean ε", "lowest_plasmon_eV": null, "interband_onset_eV": null, "reflectance_percent": {"450 nm": 35, "550 nm": 43, "633 nm": 55, "650 nm": 55}, "permittivity_at_633_nm": {"ε1": -0.16, "ε2": 24}, "dip_in_reflectance": {"wavelength_nm": 470, "reflectance_percent": 35}, "interband_ε2": {"0.5 eV": 1.0, "0.75 eV": 4.7, "1 eV": 5.1, "1.25 eV": 5.2, "1.5 eV": 7.3, "2 eV": 20, "3 eV": 11, "5 eV": 7.0}, "plasmonic_quality_−ε1/ε2_at_633_nm": 0.01, "colour_CIELAB": {"L*": 72, "a*": 8, "b*": 11, "C*": 13}, "sunlight_absorbed_by_an_opaque_piece_percent": 57, "daylight_through_a_10_nm_film_percent": 35, "width_of_hyperbolic_range_eV": 0.0, "absorption_of_a_small_sphere_in_water_um2_per_um3": {"400 to 700 nm": 13, "700 to 1350 nm": 1.4}, "mean_interband_ε2_from_800_to_2500_nm": 4.9}, "structure": {"cell": {"a": 4.655, "c": 4.846}, "sites": [["Ba", "1a", 0, 0, 0], ["Cu", "1d", "1/3", "2/3", 0.5], ["Bi", "1f", "2/3", "1/3", 0.5]], "relaxed_in": "r²SCAN+rVV10", "starting_structure": "a calculated one from the Alexandria database"}, "ground_state": {"method": "r²SCAN+rVV10", "program": "dft", "energy_above_hull_meV_per_atom": 77, "magnetic_order": "none"}, "notes_on_the_results": {"notes": ["In this method it is a semimetal, whose few free carriers depend on how the Fermi level is smeared. Their plasma energy comes out about 0.7 eV (0.9 across c and 0.4 along c), which is too rough to count as a value, and the plasmon gets none either.", "Up to 8 eV, the mean ε₂ of the transitions between bands has local peaks of 31 at 1.8 eV and 15 at 3.3 eV. It is already over 1 at 0.3 eV, the lowest energy that is looked at, so no onset is given.", "At 633 nm, by axis, ε is −5.3 + 30i across c and 10 + 11i along c. Depending on the polarisation, it reflects 63% across c and 39% along c, a contrast of 24 points.", "The absorption of a small sphere of it in water has no strong, clear peak between 0.5 and 5 eV, but rises to 64 μm² per μm³ by 5 eV. The sphere's plasmon needs ε₁ near −3.5 and a small ε₂.", "From 3.45 eV to 4.96 eV, ε₁ is negative for one polarisation and positive for another, and that is the widest of several such stretches. But to count as hyperbolic it has to be larger in size than ε₂ in both, and no such range is 0.05 eV wide. Within that stretch it comes nearest at 4.09 eV, where ε is −2.6 + 8.5i across c and 2.9 + 9.8i along c.", "The remaining notes are on the crystal's structure and ground state.", "Another structure of this formula, a measured one (COD 1527798) in space group P6_3/mmc, lies 15 meV per atom below the crystal.", "The ground state's bands, in r²SCAN+rVV10, touch or overlap only slightly, and that functional can close a real gap.", "Spin–orbit coupling takes the ground state's density of states at the Fermi level from 0.09 to 0.14 per eV per atom."]}, "run_times": {"this_property": ["r²SCAN+rVV10 single point with independent-particle optics (3 atoms, 900 k-points, 54 bands, k·p interpolation between the k-points): 36 s on 4 vCPUs (Intel Xeon)."]}}